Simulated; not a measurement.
{"material": "amorphous Al₀.₆Hf₀.₄O₁.₇ on Si", "family": "amorphous insulators on silicon, germanium and other cubic channels", "design": {"channel": "Si", "host": "Al", "guest": "Hf", "share": 0.4, "nitrogen": 0}, "what": "band alignment of amorphous Al₀.₆Hf₀.₄O₁.₇ and Si(001), as the mean of 10 stacks", "method": "A stack is periodic, with two abrupt interfaces on Si(001), and has no native oxide, interlayer, hydrogen or fixed charge. The insulator has just enough extra anions to take the electrons of the faces' cut bonds. The insulator was melted and quenched between the faces by the learned potential PET-MAD, with every mass set to 25 u, under restraints that keep the channel whole, its back bonds free of anions, the anions apart and the film unpolarised. Then r²SCAN relaxed it for up to about eight steps at one k-point, with the channel's inner planes held, and lined up the two sides by the potentials at their atoms. The insulator's edges are medians over 6 cells of the glass alone, which PET-MAD quenched and r²SCAN relaxed. They are from PBE0 with 1/ε∞ of exact exchange, in one snapshot of PET-MAD's zero-point and 300 K vibrations. The channel's edges are HSE06's at r²SCAN's lattice, with the valence edge raised as spin–orbit coupling raises r²SCAN's. The code is our DFT code, but for the channel's lattice and spin–orbit shift and the glass's ε∞, which are VASP's. The optical permittivity is from r²SCAN in VASP.", "check_against_measurements": {"summary": "This method failed its check, against internal photoemission from one group on 12 channels and photoemission from seven groups on silicon. Between channels, a change in the insulator's conduction edge over the channel's valence edge was 0.68 eV off (root mean square), where 0.5 was allowed and predicting no change gives 0.70. A change of insulator was 0.69 eV off for electrons, against 0.64, and 0.87 for holes, against 0.92. Without silica, both were about twice as far off as predicting no change. Against internal photoemission, the conduction edges of insulators other than silica lay 0.5 eV too low on silicon, on average, and 0.5 eV too high on germanium. Barriers for holes were 0.7 eV too high on average, and Al₂O₃'s and HfO₂'s on silicon 0.9 to 2.3 eV too high. Nine of the alloy channels weren't compared, SiGe among them. The channel's gap, which the barrier for electrons subtracts, is unchecked, as are the density, the permittivity and the bonds.", "properties": {}}, "caveats": ["The potential feels no long-range field, and it sets where the ions near the interface end up, and so the interface's dipole. Melting eight pairs again in r²SCAN moved their mean barriers by up to 0.7 eV, and the standard errors leave that out.", "A stack has a gap if r²SCAN gives it over 0.3 eV at its one k-point. The others are averaged in, and the mean is unsound if they are the majority.", "By our own rule, a cell is partly crystallised if its cations' strongest Bragg peak is over half a perfect crystal's. Glassy ones have 0.15 to 0.4 of it, and some lie between.", "The hybrid's gaps of these glasses can miss those of real films by about 2 eV either way. Silica's is 9.9 eV against a measured 8.9 (Afanas'ev and Stesmans, 2000)."], "why_null": "On silicon, melts by this potential put the conduction edges of Al₂O₃, AlN and ZrO₂ 0.9 to 1.7 eV below those from internal photoemission, so such melts' barriers are left null where the cations are mostly Al or mostly Zr.", "against_photoemission": "This very pair wasn't compared. In the check's Al₂Hf₂O₇ on Si, the insulator's conduction edge over the channel's valence edge is 0.76 eV below one group's measured value, and the barrier for holes is 1.77 eV above one group's measured value. This design may miss by another amount.", "percent_of_stacks_with_a_gap": 100.0, "channel_gap_ev": 1.117, "values": {"electron_barrier_ev": null, "hole_barrier_ev": null, "insulator_gap_ev": 6.812, "density_g_cm3": 5.74, "optical_permittivity": 3.253}, "standard_errors_of_sampling": {"electron_barrier_ev": null, "hole_barrier_ev": null, "insulator_gap_ev": 0.089, "density_g_cm3": 0.064, "optical_permittivity": 0.026}, "standard_deviation_between_stacks_ev": 0.335, "with_the_glass_edges_from": {"r2scan": {"electron_barrier_ev": null, "hole_barrier_ev": null}, "hse06": {"electron_barrier_ev": null, "hole_barrier_ev": null}, "dielectric_dependent_pbe0_at_rest": {"electron_barrier_ev": null, "hole_barrier_ev": null}}, "partly_crystallised_but_counted_with_the_rest": {"stacks": "0 of 10", "cells_of_the_glass": "0 of 6"}, "definitions": "The barrier for holes is the channel's valence edge less the insulator's, and that for electrons is the insulator's conduction edge less the channel's. By our own rule, the glass's valence edge passes over one filled level for every 20 anions, which in oxides usually puts it 0.2 to 0.7 eV under the highest, and with nitrogen can put it further. Its conduction edge passes over up to as many empty levels that are spread over fewer than ten atoms.", "run_times": ["r²SCAN and HSE06 on the channel's crystal in our DFT code (8 atoms): 26 s on 16 vCPUs (Intel Xeon).", "melt, quench and vibrations of the glass with PET-MAD, 6 runs (108 atoms): 1,012 to 2,528 s each on 4 vCPUs (AMD EPYC, Intel Xeon).", "r²SCAN relaxation of the glass in our DFT code, 6 runs (108 atoms): 90 to 277 s each on 16 vCPUs (AMD EPYC, Intel Xeon).", "levels of the glass in our DFT code, once with HSE06 and twice with dielectric-dependent PBE0, 6 runs (108 atoms): 257 to 540 s each on 16 vCPUs (AMD EPYC, Intel Xeon).", "melt and quench of the insulator on the channel with PET-MAD, 10 runs (231 atoms): 638 to 1,992 s each on 16 vCPUs (AMD EPYC, Intel Xeon).", "r²SCAN relaxation of the stack in our DFT code, 10 runs (231 atoms): 104 to 374 s each on 16 vCPUs (AMD EPYC, Intel Xeon)."]}